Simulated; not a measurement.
{"material": "amorphous Y₀.₉Al₀.₁O₁.₂₉N₀.₁₄ on 4H-SiC", "family": "amorphous insulators on GaN and silicon carbide", "design": {"channel": "4H-SiC", "host": "Y", "guest": "Al", "share": 0.1, "nitrogen": 0.1}, "what": "one periodic stack of amorphous Y₀.₉Al₀.₁O₁.₂₉N₀.₁₄ and 4H-SiC(0001), with two interfaces", "formula": "Al4Y35C120H24N7O60Si120", "method": "Quenched from the melt with the learned potential PET-MAD, and partly relaxed in r²SCAN with the channel's inner planes held. The barriers use this stack's line-up, HSE06 edges for the channel, and dielectric-dependent PBE0 edges for the vibrating glass. The channel is two mirrored halves, whose backs are capped with hydrogen and face each other across a gap.", "check_against_measurements": {"summary": "Barriers for holes were compared with 18 photoemission values from three groups, mostly of simple oxides on GaN. A change of insulator within one group's values was 0.63 eV off, against 1.03 eV for predicting no change, but among the metal oxides alone it was hardly better than predicting no change. Barriers for electrons failed the same check (1.6 eV off, no better than no change), and oxynitrides, the interface's own dipole and the other properties are unchecked.", "properties": {"barrier for holes": {"bar": "missed, with an error in a change of 0.63 eV, where 0.5 was allowed and predicting no change gives 1.03", "least_change_taken_as_resolved": "0.65 eV"}}, "failed": {"barrier for electrons": "an error in a change of 1.63 eV, against a bar of 0.50 and 1.60 for predicting no change"}}, "known_limit": "Against 12 measured cases on GaN and SiC, ten of this method's conduction edges were within about 0.8 eV, as often high as low. MgO's was about 3 eV too low, and that of an oxide of Al and Ti 1.5 eV too high. So a change in the barrier for electrons between insulators was no better than predicting none.", "caveats": ["By our own rule, a cell is partly crystallised if its cations' strongest Bragg peak is over half a perfect crystal's. Glassy ones have 0.15 to 0.4 of it, and some lie between.", "The hybrid's gaps of these glasses can miss those of real films by about 2 eV either way. Silica's is 9.9 eV against a measured 8.9 (Afanas'ev and Stesmans, 2000), and MgO's barriers on GaN are 2.3 eV for holes and 0.1 for electrons, against a measured 1.2 and 2.8 (Supardan and colleagues, 2019)."], "quench_ps": 13.8, "partly_crystallised": false, "strongest_bragg_peak_of_the_cations": 0.347, "barriers_ev": {"electrons": 0.171, "holes": 1.062}, "r2scan_gap_at_one_k_point_ev": 1.789, "largest_force_left_ev_angstrom": 0.216, "structure_from_learned_potential": {"lattice_angstrom": [[9.228, 5.328, 0.0], [-9.228, 5.328, 0.0], [0.0, 0.0, 45.131]], "sites_fractional": [["Si", 0.9985, 0.5023, 0.6081], ["Si", 0.1614, 0.8328, 0.6073], ["Si", 0.9957, 0.0025, 0.6088], ["Si", 0.1682, 0.3404, 0.6072], ["Si", 0.3396, 0.6697, 0.6063], ["Si", 0.3303, 0.166, 0.6092], ["Si", 0.4982, 0.4976, 0.607], ["Si", 0.6676, 0.8427, 0.6047], ["Si", 0.4968, 0.9997, 0.6083], ["Si", 0.6658, 0.33, 0.6076], ["Si", 0.8272, 0.6673, 0.6078], ["Si", 0.8339, 0.1685, 0.6061], ["C", 0.1675, 0.6679, 0.5943], ["C", 0.3298, 0.0004, 0.5942], ["C", 0.1649, 0.168, 0.595], ["C", 0.3351, 0.5016, 0.5925], ["C", 0.4999, 0.8377, 0.5922], ["C", 0.498, 0.3307, 0.5941], ["C", 0.6625, 0.6691, 0.5935], ["C", 0.8359, 0.0042, 0.5921], ["C", 0.665, 0.1647, 0.5933], ["C", 0.8313, 0.5011, 0.594], ["C", 0.9961, 0.8353, 0.5941], ["C", 0.9995, 0.3369, 0.5933], ["Si", 0.1666, 0.6668, 0.5518], ["Si", 0.3327, 0.0004, 0.5519], ["Si", 0.1663, 0.1664, 0.5522], ["Si", 0.3338, 0.5002, 0.5511], ["Si", 0.4998, 0.8343, 0.5509], ["Si", 0.4993, 0.3323, 0.5518], ["Si", 0.6657, 0.6668, 0.5515], ["Si", 0.8343, 0.0008, 0.5508], ["Si", 0.6661, 0.1661, 0.5515], ["Si", 0.833, 0.5001, 0.5519], ["Si", 0.9993, 0.8341, 0.5519], ["Si", 0.9998, 0.3342, 0.5515], ["C", 0.1667, 0.5, 0.5376], ["C", 0.3333, 0.8333, 0.5376], ["C", 0.1667, 1.0, 0.5376], ["C", 0.3333, 0.3333, 0.5376], ["C", 0.5, 0.6667, 0.5376], ["C", 0.5, 0.1667, 0.5376], ["C", 0.6667, 0.5, 0.5376], ["C", 0.8333, 0.8333, 0.5376], ["C", 0.6667, 1.0, 0.5376], ["C", 0.8333, 0.3333, 0.5376], ["C", 0.0, 0.6667, 0.5376], ["C", 0.0, 0.1667, 0.5376], ["Si", 0.1667, 0.5, 0.4956], ["Si", 0.3333, 0.8333, 0.4956], ["Si", 0.1667, 1.0, 0.4956], ["Si", 0.3333, 0.3333, 0.4956], ["Si", 0.5, 0.6667, 0.4956], ["Si", 0.5, 0.1667, 0.4956], ["Si", 0.6667, 0.5, 0.4956], ["Si", 0.8333, 0.8333, 0.4956], ["Si", 0.6667, 1.0, 0.4956], ["Si", 0.8333, 0.3333, 0.4956], ["Si", 0.0, 0.6667, 0.4956], ["Si", 0.0, 0.1667, 0.4956], ["C", 0.1667, 0.6667, 0.4817], ["C", 0.3333, 0.0, 0.4817], ["C", 0.1667, 0.1667, 0.4817], ["C", 0.3333, 0.5, 0.4817], ["C", 0.5, 0.8333, 0.4817], ["C", 0.5, 0.3333, 0.4817], ["C", 0.6667, 0.6667, 0.4817], ["C", 0.8333, 0.0, 0.4817], ["C", 0.6667, 0.1667, 0.4817], ["C", 0.8333, 0.5, 0.4817], ["C", 0.0, 0.8333, 0.4817], ["C", 0.0, 0.3333, 0.4817], ["Si", 0.1667, 0.6667, 0.4398], ["Si", 0.3333, 0.0, 0.4398], ["Si", 0.1667, 0.1667, 0.4398], ["Si", 0.3333, 0.5, 0.4398], ["Si", 0.5, 0.8333, 0.4398], ["Si", 0.5, 0.3333, 0.4398], ["Si", 0.6667, 0.6667, 0.4398], ["Si", 0.8333, 0.0, 0.4398], ["Si", 0.6667, 0.1667, 0.4398], ["Si", 0.8333, 0.5, 0.4398], ["Si", 0.0, 0.8333, 0.4398], ["Si", 0.0, 0.3333, 0.4398], ["C", 1.0, 0.5, 0.426], ["C", 0.1667, 0.8333, 0.426], ["C", 0.0, 0.0, 0.426], ["C", 0.1667, 0.3333, 0.426], ["C", 0.3333, 0.6667, 0.426], ["C", 0.3333, 0.1667, 0.426], ["C", 0.5, 0.5, 0.426], ["C", 0.6667, 0.8333, 0.426], ["C", 0.5, 1.0, 0.426], ["C", 0.6667, 0.3333, 0.426], ["C", 0.8333, 0.6667, 0.426], ["C", 0.8333, 0.1667, 0.426], ["Si", 1.0, 0.5, 0.3841], ["Si", 0.1667, 0.8333, 0.3841], ["Si", 0.0, 0.0, 0.3841], ["Si", 0.1667, 0.3333, 0.3841], ["Si", 0.3333, 0.6667, 0.3841], ["Si", 0.3333, 0.1667, 0.3841], ["Si", 0.5, 0.5, 0.3841], ["Si", 0.6667, 0.8333, 0.3841], ["Si", 0.5, 1.0, 0.3841], ["Si", 0.6667, 0.3333, 0.3841], ["Si", 0.8333, 0.6667, 0.3841], ["Si", 0.8333, 0.1667, 0.3841], ["C", 0.1667, 0.6667, 0.3701], ["C", 0.3333, 0.0, 0.3701], ["C", 0.1667, 0.1667, 0.3701], ["C", 0.3333, 0.5, 0.3701], ["C", 0.5, 0.8333, 0.3701], ["C", 0.5, 0.3333, 0.3701], ["C", 0.6667, 0.6667, 0.3701], ["C", 0.8333, 0.0, 0.3701], ["C", 0.6667, 0.1667, 0.3701], ["C", 0.8333, 0.5, 0.3701], ["C", 0.0, 0.8333, 0.3701], ["C", 0.0, 0.3333, 0.3701], ["H", 0.1667, 0.6667, 0.3464], ["H", 0.3333, 0.0, 0.3464], ["H", 0.1667, 0.1667, 0.3464], ["H", 0.3333, 0.5, 0.3464], ["H", 0.5, 0.8333, 0.3464], ["H", 0.5, 0.3333, 0.3464], ["H", 0.6667, 0.6667, 0.3464], ["H", 0.8333, 0.0, 0.3464], ["H", 0.6667, 0.1667, 0.3464], ["H", 0.8333, 0.5, 0.3464], ["H", 0.0, 0.8333, 0.3464], ["H", 0.0, 0.3333, 0.3464], ["Si", 0.0129, 0.5034, 0.0016], ["Si", 0.1654, 0.8386, 0.0007], ["Si", 0.9993, 0.0036, 0.9999], ["Si", 0.1686, 0.337, 1.0], ["Si", 0.3381, 0.6773, 0.0013], ["Si", 0.3372, 0.1701, 0.0081], ["Si", 0.5005, 0.5029, 0.0002], ["Si", 0.6692, 0.8372, 0.9983], ["Si", 0.5037, 0.0049, 0.9997], ["Si", 0.6773, 0.339, 0.9967], ["Si", 0.8339, 0.6653, 0.9964], ["Si", 0.8364, 0.1705, 0.9981], ["C", 0.1717, 0.6755, 0.0151], ["C", 0.3358, 0.0025, 0.0146], ["C", 0.169, 0.1697, 0.0139], ["C", 0.3342, 0.5046, 0.0137], ["C", 0.5053, 0.84, 0.0142], ["C", 0.5059, 0.3373, 0.0131], ["C", 0.6685, 0.6683, 0.0126], ["C", 0.8346, 0.0036, 0.0134], ["C", 0.6701, 0.1707, 0.0129], ["C", 0.8404, 0.5034, 0.0129], ["C", 0.9976, 0.8356, 0.0132], ["C", 0.0024, 0.3319, 0.0145], ["Si", 0.1671, 0.6681, 0.0563], ["Si", 0.3338, 0.9996, 0.0568], ["Si", 0.1661, 0.1669, 0.0566], ["Si", 0.3334, 0.5013, 0.0557], ["Si", 0.5017, 0.8348, 0.0557], ["Si", 0.5023, 0.3347, 0.0562], ["Si", 0.6675, 0.6675, 0.0549], ["Si", 0.8328, 0.0003, 0.0553], ["Si", 0.6682, 0.1677, 0.055], ["Si", 0.8345, 0.5006, 0.0549], ["Si", 0.9982, 0.8325, 0.0553], ["Si", 0.9997, 0.3326, 0.0559], ["C", 0.1667, 0.5, 0.0696], ["C", 0.3333, 0.8333, 0.0696], ["C", 0.1667, 1.0, 0.0696], ["C", 0.3333, 0.3333, 0.0696], ["C", 0.5, 0.6667, 0.0696], ["C", 0.5, 0.1667, 0.0696], ["C", 0.6667, 0.5, 0.0696], ["C", 0.8333, 0.8333, 0.0696], ["C", 0.6667, 1.0, 0.0696], ["C", 0.8333, 0.3333, 0.0696], ["C", 0.0, 0.6667, 0.0696], ["C", 0.0, 0.1667, 0.0696], ["Si", 0.1667, 0.5, 0.1116], ["Si", 0.3333, 0.8333, 0.1116], ["Si", 0.1667, 1.0, 0.1116], ["Si", 0.3333, 0.3333, 0.1116], ["Si", 0.5, 0.6667, 0.1116], ["Si", 0.5, 0.1667, 0.1116], ["Si", 0.6667, 0.5, 0.1116], ["Si", 0.8333, 0.8333, 0.1116], ["Si", 0.6667, 1.0, 0.1116], ["Si", 0.8333, 0.3333, 0.1116], ["Si", 0.0, 0.6667, 0.1116], ["Si", 0.0, 0.1667, 0.1116], ["C", 0.1667, 0.6667, 0.1256], ["C", 0.3333, 0.0, 0.1256], ["C", 0.1667, 0.1667, 0.1256], ["C", 0.3333, 0.5, 0.1256], ["C", 0.5, 0.8333, 0.1256], ["C", 0.5, 0.3333, 0.1256], ["C", 0.6667, 0.6667, 0.1256], ["C", 0.8333, 0.0, 0.1256], ["C", 0.6667, 0.1667, 0.1256], ["C", 0.8333, 0.5, 0.1256], ["C", 0.0, 0.8333, 0.1256], ["C", 0.0, 0.3333, 0.1256], ["Si", 0.1667, 0.6667, 0.1674], ["Si", 0.3333, 0.0, 0.1674], ["Si", 0.1667, 0.1667, 0.1674], ["Si", 0.3333, 0.5, 0.1674], ["Si", 0.5, 0.8333, 0.1674], ["Si", 0.5, 0.3333, 0.1674], ["Si", 0.6667, 0.6667, 0.1674], ["Si", 0.8333, 0.0, 0.1674], ["Si", 0.6667, 0.1667, 0.1674], ["Si", 0.8333, 0.5, 0.1674], ["Si", 0.0, 0.8333, 0.1674], ["Si", 0.0, 0.3333, 0.1674], ["C", 1.0, 0.5, 0.1812], ["C", 0.1667, 0.8333, 0.1812], ["C", 0.0, 0.0, 0.1812], ["C", 0.1667, 0.3333, 0.1812], ["C", 0.3333, 0.6667, 0.1812], ["C", 0.3333, 0.1667, 0.1812], ["C", 0.5, 0.5, 0.1812], ["C", 0.6667, 0.8333, 0.1812], ["C", 0.5, 1.0, 0.1812], ["C", 0.6667, 0.3333, 0.1812], ["C", 0.8333, 0.6667, 0.1812], ["C", 0.8333, 0.1667, 0.1812], ["Si", 1.0, 0.5, 0.2232], ["Si", 0.1667, 0.8333, 0.2232], ["Si", 0.0, 0.0, 0.2232], ["Si", 0.1667, 0.3333, 0.2232], ["Si", 0.3333, 0.6667, 0.2232], ["Si", 0.3333, 0.1667, 0.2232], ["Si", 0.5, 0.5, 0.2232], ["Si", 0.6667, 0.8333, 0.2232], ["Si", 0.5, 1.0, 0.2232], ["Si", 0.6667, 0.3333, 0.2232], ["Si", 0.8333, 0.6667, 0.2232], ["Si", 0.8333, 0.1667, 0.2232], ["C", 0.1667, 0.6667, 0.2371], ["C", 0.3333, 0.0, 0.2371], ["C", 0.1667, 0.1667, 0.2371], ["C", 0.3333, 0.5, 0.2371], ["C", 0.5, 0.8333, 0.2371], ["C", 0.5, 0.3333, 0.2371], ["C", 0.6667, 0.6667, 0.2371], ["C", 0.8333, 0.0, 0.2371], ["C", 0.6667, 0.1667, 0.2371], ["C", 0.8333, 0.5, 0.2371], ["C", 0.0, 0.8333, 0.2371], ["C", 0.0, 0.3333, 0.2371], ["H", 0.1667, 0.6667, 0.2608], ["H", 0.3333, 0.0, 0.2608], ["H", 0.1667, 0.1667, 0.2608], ["H", 0.3333, 0.5, 0.2608], ["H", 0.5, 0.8333, 0.2608], ["H", 0.5, 0.3333, 0.2608], ["H", 0.6667, 0.6667, 0.2608], ["H", 0.8333, 0.0, 0.2608], ["H", 0.6667, 0.1667, 0.2608], ["H", 0.8333, 0.5, 0.2608], ["H", 0.0, 0.8333, 0.2608], ["H", 0.0, 0.3333, 0.2608], ["O", 0.0069, 0.0229, 0.9639], ["Y", 0.4734, 0.9785, 0.8587], ["Y", 0.5719, 0.8384, 0.7994], ["O", 0.0681, 0.3938, 0.6957], ["O", 0.0688, 0.6923, 0.8082], ["O", 0.5409, 0.6234, 0.9066], ["Y", 0.3296, 0.2118, 0.8807], ["O", 0.8798, 0.7084, 0.8479], ["Y", 0.6549, 0.8625, 0.9162], ["O", 0.3644, 0.6746, 0.6421], ["O", 0.7806, 0.8309, 0.6912], ["O", 0.8197, 0.11, 0.9027], ["O", 0.5347, 0.093, 0.784], ["Y", 0.1966, 0.6019, 0.6757], ["O", 0.2889, 0.6454, 0.9035], ["O", 0.0058, 0.3319, 0.7918], ["O", 0.4834, 0.9914, 0.6442], ["Y", 0.8386, 0.325, 0.6745], ["N", 0.8216, 0.1065, 0.7014], ["O", 0.6528, 0.8937, 0.8583], ["O", 0.3455, 0.6924, 0.9652], ["O", 0.1201, 0.5212, 0.8491], ["O", 0.8389, 0.8416, 0.8977], ["Y", 0.8751, 0.9734, 0.7311], ["Y", 0.6268, 0.4849, 0.9296], ["N", 0.7825, 0.3022, 0.7484], ["O", 0.7155, 0.973, 0.7636], ["N", 0.7089, 0.1774, 0.8467], ["O", 0.171, 0.8577, 0.965], ["O", 0.9347, 0.7007, 0.749], ["Y", 0.6218, 0.0876, 0.7352], ["O", 0.3277, 0.1623, 0.6467], ["Y", 0.2969, 0.5106, 0.8673], ["Y", 0.3043, 0.82, 0.9321], ["Y", 0.1844, 0.5665, 0.8017], ["O", 0.4907, 0.0055, 0.9637], ["O", 0.0503, 0.9569, 0.8091], ["Y", 0.6542, 0.3493, 0.8588], ["O", 0.1473, 0.8277, 0.6439], ["Al", 0.8141, 0.0045, 0.6654], ["Y", 0.2461, 0.9212, 0.8072], ["O", 0.1383, 0.5815, 0.7508], ["O", 0.0769, 0.7245, 0.9131], ["O", 0.6566, 0.3838, 0.8056], ["Y", 0.1049, 0.1959, 0.8032], ["Y", 0.6778, 0.6906, 0.8627], ["Y", 0.2732, 0.1323, 0.7376], ["Y", 0.7749, 0.2522, 0.7988], ["O", 0.8041, 0.4898, 0.894], ["Y", 0.7425, 0.4866, 0.7408], ["O", 0.0553, 0.5052, 0.967], ["O", 0.6657, 0.315, 0.6435], ["O", 0.9772, 0.0052, 0.6464], ["Al", 0.8011, 0.0881, 0.8627], ["O", 0.2682, 0.4061, 0.8211], ["N", 0.8345, 0.6584, 0.9584], ["N", 0.3425, 0.337, 0.7078], ["O", 0.6685, 0.8439, 0.9625], ["Y", 0.0142, 0.9442, 0.8615], ["O", 0.407, 0.6288, 0.7817], ["O", 0.5021, 0.4906, 0.6436], ["O", 0.1724, 0.3295, 0.9638], ["O", 0.0696, 0.1624, 0.7528], ["O", 0.8404, 0.1758, 0.9616], ["Y", 0.3238, 0.9762, 0.6735], ["O", 0.379, 0.8181, 0.8219], ["Y", 0.0278, 0.1808, 0.9288], ["O", 0.352, 0.2339, 0.7832], ["O", 0.1474, 0.7579, 0.7008], ["Y", 0.9212, 0.5249, 0.9371], ["Y", 0.3308, 0.5209, 0.9371], ["O", 0.2312, 0.9083, 0.7574], ["Y", 0.0009, 0.3369, 0.7418], ["N", 0.4169, 0.1514, 0.8397], ["Al", 0.4856, 0.2104, 0.8023], ["Y", 0.8927, 0.7337, 0.7989], ["Y", 0.3913, 0.5341, 0.7358], ["Y", 0.561, 0.6862, 0.6685], ["O", 0.4866, 0.4879, 0.9641], ["O", 0.5772, 0.5328, 0.7551], ["O", 0.9986, 0.5016, 0.6448], ["Y", 0.9645, 0.7945, 0.6771], ["O", 0.4613, 0.13, 0.7082], ["O", 0.4125, 0.6779, 0.7015], ["O", 0.5072, 0.4629, 0.8553], ["O", 0.6757, 0.8718, 0.6411], ["O", 0.7383, 0.4573, 0.695], ["Al", 0.1192, 0.7367, 0.7408], ["Y", 0.0485, 0.6594, 0.8655], ["O", 0.1009, 0.0107, 0.7024], ["O", 0.9628, 0.1114, 0.8459], ["Y", 0.1415, 0.2276, 0.68], ["O", 0.5232, 0.2615, 0.9031], ["N", 0.6854, 0.3476, 0.9593], ["Y", 0.5159, 0.3372, 0.6764], ["O", 0.8155, 0.6722, 0.6434], ["O", 0.8375, 0.1612, 0.6427], ["O", 0.2326, 0.3473, 0.9012], ["O", 0.5034, 0.9561, 0.9062], ["Y", 0.4871, 0.4822, 0.8025], ["O", 0.1783, 0.3591, 0.6426], ["Y", 0.6502, 0.1602, 0.9322], ["O", 0.6707, 0.7077, 0.8126], ["O", 0.1984, 0.8942, 0.8599], ["O", 0.1243, 0.0588, 0.9037], ["Y", 0.9967, 0.857, 0.9338]]}, "structure_after_r2scan": {"lattice_angstrom": [[9.228, 5.328, 0.0], [-9.228, 5.328, 0.0], [0.0, 0.0, 45.131]], "sites_fractional": [["Si", 0.9984, 0.5, 0.6088], ["Si", 0.1577, 0.8285, 0.6076], ["Si", 0.9943, 0.0009, 0.6077], ["Si", 0.1678, 0.3373, 0.6077], ["Si", 0.3381, 0.6686, 0.607], ["Si", 0.3283, 0.1613, 0.609], ["Si", 0.4964, 0.4929, 0.6078], ["Si", 0.665, 0.8375, 0.6048], ["Si", 0.4953, 0.9978, 0.6082], ["Si", 0.6658, 0.3285, 0.6074], ["Si", 0.8262, 0.6661, 0.6079], ["Si", 0.8308, 0.167, 0.6046], ["C", 0.1658, 0.6653, 0.5944], ["C", 0.3273, 0.9965, 0.5942], ["C", 0.1645, 0.1664, 0.5948], ["C", 0.3342, 0.4996, 0.5932], ["C", 0.499, 0.8355, 0.5925], ["C", 0.4969, 0.3276, 0.5943], ["C", 0.6606, 0.6651, 0.5937], ["C", 0.8324, 0.0011, 0.5918], ["C", 0.6628, 0.1634, 0.5926], ["C", 0.8317, 0.5003, 0.5945], ["C", 0.9943, 0.8334, 0.5939], ["C", 0.9995, 0.335, 0.5935], ["Si", 0.1664, 0.6661, 0.552], ["Si", 0.3322, 0.9995, 0.552], ["Si", 0.1665, 0.1663, 0.5521], ["Si", 0.3338, 0.4999, 0.5516], ["Si", 0.4996, 0.8339, 0.5511], ["Si", 0.499, 0.3318, 0.5519], ["Si", 0.665, 0.6659, 0.5516], ["Si", 0.8335, 0.0001, 0.5507], ["Si", 0.6654, 0.1657, 0.5512], ["Si", 0.8334, 0.5001, 0.5521], ["Si", 0.999, 0.8336, 0.5518], ["Si", 0.0003, 0.3343, 0.5516], ["C", 0.1667, 0.5, 0.5376], ["C", 0.3333, 0.8333, 0.5376], ["C", 0.1667, 1.0, 0.5376], ["C", 0.3333, 0.3333, 0.5376], ["C", 0.5, 0.6667, 0.5376], ["C", 0.5, 0.1667, 0.5376], ["C", 0.6667, 0.5, 0.5376], ["C", 0.8333, 0.8333, 0.5376], ["C", 0.6667, 1.0, 0.5376], ["C", 0.8333, 0.3333, 0.5376], ["C", 0.0, 0.6667, 0.5376], ["C", 0.0, 0.1667, 0.5376], ["Si", 0.1667, 0.5, 0.4956], ["Si", 0.3333, 0.8333, 0.4956], ["Si", 0.1667, 1.0, 0.4956], ["Si", 0.3333, 0.3333, 0.4956], ["Si", 0.5, 0.6667, 0.4956], ["Si", 0.5, 0.1667, 0.4956], ["Si", 0.6667, 0.5, 0.4956], ["Si", 0.8333, 0.8333, 0.4956], ["Si", 0.6667, 1.0, 0.4956], ["Si", 0.8333, 0.3333, 0.4956], ["Si", 0.0, 0.6667, 0.4956], ["Si", 0.0, 0.1667, 0.4956], ["C", 0.1667, 0.6667, 0.4817], ["C", 0.3333, 0.0, 0.4817], ["C", 0.1667, 0.1667, 0.4817], ["C", 0.3333, 0.5, 0.4817], ["C", 0.5, 0.8333, 0.4817], ["C", 0.5, 0.3333, 0.4817], ["C", 0.6667, 0.6667, 0.4817], ["C", 0.8333, 0.0, 0.4817], ["C", 0.6667, 0.1667, 0.4817], ["C", 0.8333, 0.5, 0.4817], ["C", 0.0, 0.8333, 0.4817], ["C", 0.0, 0.3333, 0.4817], ["Si", 0.1667, 0.6667, 0.4398], ["Si", 0.3333, 0.0, 0.4398], ["Si", 0.1667, 0.1667, 0.4398], ["Si", 0.3333, 0.5, 0.4398], ["Si", 0.5, 0.8333, 0.4398], ["Si", 0.5, 0.3333, 0.4398], ["Si", 0.6667, 0.6667, 0.4398], ["Si", 0.8333, 0.0, 0.4398], ["Si", 0.6667, 0.1667, 0.4398], ["Si", 0.8333, 0.5, 0.4398], ["Si", 0.0, 0.8333, 0.4398], ["Si", 0.0, 0.3333, 0.4398], ["C", 1.0, 0.5, 0.426], ["C", 0.1667, 0.8333, 0.426], ["C", 0.0, 0.0, 0.426], ["C", 0.1667, 0.3333, 0.426], ["C", 0.3333, 0.6667, 0.426], ["C", 0.3333, 0.1667, 0.426], ["C", 0.5, 0.5, 0.426], ["C", 0.6667, 0.8333, 0.426], ["C", 0.5, 1.0, 0.426], ["C", 0.6667, 0.3333, 0.426], ["C", 0.8333, 0.6667, 0.426], ["C", 0.8333, 0.1667, 0.426], ["Si", 1.0, 0.5, 0.3841], ["Si", 0.1667, 0.8333, 0.3841], ["Si", 0.0, 0.0, 0.3841], ["Si", 0.1667, 0.3333, 0.3841], ["Si", 0.3333, 0.6667, 0.3841], ["Si", 0.3333, 0.1667, 0.3841], ["Si", 0.5, 0.5, 0.3841], ["Si", 0.6667, 0.8333, 0.3841], ["Si", 0.5, 1.0, 0.3841], ["Si", 0.6667, 0.3333, 0.3841], ["Si", 0.8333, 0.6667, 0.3841], ["Si", 0.8333, 0.1667, 0.3841], ["C", 0.1667, 0.6667, 0.3701], ["C", 0.3333, 0.0, 0.3701], ["C", 0.1667, 0.1667, 0.3701], ["C", 0.3333, 0.5, 0.3701], ["C", 0.5, 0.8333, 0.3701], ["C", 0.5, 0.3333, 0.3701], ["C", 0.6667, 0.6667, 0.3701], ["C", 0.8333, 0.0, 0.3701], ["C", 0.6667, 0.1667, 0.3701], ["C", 0.8333, 0.5, 0.3701], ["C", 0.0, 0.8333, 0.3701], ["C", 0.0, 0.3333, 0.3701], ["H", 0.1667, 0.6667, 0.3464], ["H", 0.3333, 0.0, 0.3464], ["H", 0.1667, 0.1667, 0.3464], ["H", 0.3333, 0.5, 0.3464], ["H", 0.5, 0.8333, 0.3464], ["H", 0.5, 0.3333, 0.3464], ["H", 0.6667, 0.6667, 0.3464], ["H", 0.8333, 0.0, 0.3464], ["H", 0.6667, 0.1667, 0.3464], ["H", 0.8333, 0.5, 0.3464], ["H", 0.0, 0.8333, 0.3464], ["H", 0.0, 0.3333, 0.3464], ["Si", 0.0148, 0.5019, 0.0014], ["Si", 0.1659, 0.8358, 0.0006], ["Si", 0.9994, 0.0007, 0.9997], ["Si", 0.1668, 0.3327, 0.9998], ["Si", 0.3384, 0.6747, 0.0006], ["Si", 0.3364, 0.1678, 0.0079], ["Si", 0.4984, 0.5, 0.0006], ["Si", 0.6691, 0.8347, 0.998], ["Si", 0.5025, 0.0018, 0.999], ["Si", 0.6747, 0.3335, 0.997], ["Si", 0.8309, 0.66, 0.9964], ["Si", 0.8366, 0.1687, 0.9975], ["C", 0.1727, 0.6736, 0.015], ["C", 0.3354, 0.0006, 0.0144], ["C", 0.1682, 0.1669, 0.0141], ["C", 0.3326, 0.5017, 0.0135], ["C", 0.5049, 0.8374, 0.0138], ["C", 0.5051, 0.3352, 0.0134], ["C", 0.6673, 0.6657, 0.0126], ["C", 0.8348, 0.0018, 0.013], ["C", 0.6693, 0.1669, 0.0127], ["C", 0.84, 0.4999, 0.0126], ["C", 0.997, 0.8323, 0.0128], ["C", 0.0019, 0.33, 0.0144], ["Si", 0.1674, 0.6679, 0.0561], ["Si", 0.3338, 0.9994, 0.0567], ["Si", 0.166, 0.1665, 0.0566], ["Si", 0.3328, 0.5009, 0.0556], ["Si", 0.5017, 0.8344, 0.0554], ["Si", 0.5019, 0.334, 0.0562], ["Si", 0.6672, 0.6671, 0.0549], ["Si", 0.8328, 1.0, 0.055], ["Si", 0.668, 0.1668, 0.0548], ["Si", 0.8346, 0.4998, 0.0548], ["Si", 0.9979, 0.8318, 0.055], ["Si", 0.9996, 0.3321, 0.0557], ["C", 0.1667, 0.5, 0.0696], ["C", 0.3333, 0.8333, 0.0696], ["C", 0.1667, 1.0, 0.0696], ["C", 0.3333, 0.3333, 0.0696], ["C", 0.5, 0.6667, 0.0696], ["C", 0.5, 0.1667, 0.0696], ["C", 0.6667, 0.5, 0.0696], ["C", 0.8333, 0.8333, 0.0696], ["C", 0.6667, 1.0, 0.0696], ["C", 0.8333, 0.3333, 0.0696], ["C", 0.0, 0.6667, 0.0696], ["C", 0.0, 0.1667, 0.0696], ["Si", 0.1667, 0.5, 0.1116], ["Si", 0.3333, 0.8333, 0.1116], ["Si", 0.1667, 1.0, 0.1116], ["Si", 0.3333, 0.3333, 0.1116], ["Si", 0.5, 0.6667, 0.1116], ["Si", 0.5, 0.1667, 0.1116], ["Si", 0.6667, 0.5, 0.1116], ["Si", 0.8333, 0.8333, 0.1116], ["Si", 0.6667, 1.0, 0.1116], ["Si", 0.8333, 0.3333, 0.1116], ["Si", 0.0, 0.6667, 0.1116], ["Si", 0.0, 0.1667, 0.1116], ["C", 0.1667, 0.6667, 0.1256], ["C", 0.3333, 0.0, 0.1256], ["C", 0.1667, 0.1667, 0.1256], ["C", 0.3333, 0.5, 0.1256], ["C", 0.5, 0.8333, 0.1256], ["C", 0.5, 0.3333, 0.1256], ["C", 0.6667, 0.6667, 0.1256], ["C", 0.8333, 0.0, 0.1256], ["C", 0.6667, 0.1667, 0.1256], ["C", 0.8333, 0.5, 0.1256], ["C", 0.0, 0.8333, 0.1256], ["C", 0.0, 0.3333, 0.1256], ["Si", 0.1667, 0.6667, 0.1674], ["Si", 0.3333, 0.0, 0.1674], ["Si", 0.1667, 0.1667, 0.1674], ["Si", 0.3333, 0.5, 0.1674], ["Si", 0.5, 0.8333, 0.1674], ["Si", 0.5, 0.3333, 0.1674], ["Si", 0.6667, 0.6667, 0.1674], ["Si", 0.8333, 0.0, 0.1674], ["Si", 0.6667, 0.1667, 0.1674], ["Si", 0.8333, 0.5, 0.1674], ["Si", 0.0, 0.8333, 0.1674], ["Si", 0.0, 0.3333, 0.1674], ["C", 1.0, 0.5, 0.1812], ["C", 0.1667, 0.8333, 0.1812], ["C", 0.0, 0.0, 0.1812], ["C", 0.1667, 0.3333, 0.1812], ["C", 0.3333, 0.6667, 0.1812], ["C", 0.3333, 0.1667, 0.1812], ["C", 0.5, 0.5, 0.1812], ["C", 0.6667, 0.8333, 0.1812], ["C", 0.5, 1.0, 0.1812], ["C", 0.6667, 0.3333, 0.1812], ["C", 0.8333, 0.6667, 0.1812], ["C", 0.8333, 0.1667, 0.1812], ["Si", 1.0, 0.5, 0.2232], ["Si", 0.1667, 0.8333, 0.2232], ["Si", 0.0, 0.0, 0.2232], ["Si", 0.1667, 0.3333, 0.2232], ["Si", 0.3333, 0.6667, 0.2232], ["Si", 0.3333, 0.1667, 0.2232], ["Si", 0.5, 0.5, 0.2232], ["Si", 0.6667, 0.8333, 0.2232], ["Si", 0.5, 1.0, 0.2232], ["Si", 0.6667, 0.3333, 0.2232], ["Si", 0.8333, 0.6667, 0.2232], ["Si", 0.8333, 0.1667, 0.2232], ["C", 0.1667, 0.6667, 0.2371], ["C", 0.3333, 0.0, 0.2371], ["C", 0.1667, 0.1667, 0.2371], ["C", 0.3333, 0.5, 0.2371], ["C", 0.5, 0.8333, 0.2371], ["C", 0.5, 0.3333, 0.2371], ["C", 0.6667, 0.6667, 0.2371], ["C", 0.8333, 0.0, 0.2371], ["C", 0.6667, 0.1667, 0.2371], ["C", 0.8333, 0.5, 0.2371], ["C", 0.0, 0.8333, 0.2371], ["C", 0.0, 0.3333, 0.2371], ["H", 0.1667, 0.6667, 0.2608], ["H", 0.3333, 0.0, 0.2608], ["H", 0.1667, 0.1667, 0.2608], ["H", 0.3333, 0.5, 0.2608], ["H", 0.5, 0.8333, 0.2608], ["H", 0.5, 0.3333, 0.2608], ["H", 0.6667, 0.6667, 0.2608], ["H", 0.8333, 0.0, 0.2608], ["H", 0.6667, 0.1667, 0.2608], ["H", 0.8333, 0.5, 0.2608], ["H", 0.0, 0.8333, 0.2608], ["H", 0.0, 0.3333, 0.2608], ["O", 0.0084, 0.0161, 0.9635], ["Y", 0.4724, 0.9409, 0.8584], ["Y", 0.5749, 0.7955, 0.7994], ["O", 0.0503, 0.3398, 0.6946], ["O", 0.075, 0.643, 0.8079], ["O", 0.5275, 0.6036, 0.9053], ["Y", 0.3435, 0.2023, 0.8795], ["O", 0.8814, 0.6552, 0.85], ["Y", 0.6574, 0.8434, 0.9155], ["O", 0.3608, 0.6755, 0.6427], ["O", 0.7737, 0.7387, 0.7014], ["O", 0.8254, 0.0773, 0.9017], ["O", 0.5338, 0.0489, 0.7847], ["Y", 0.2082, 0.5495, 0.6759], ["O", 0.263, 0.619, 0.9018], ["O", 0.008, 0.2831, 0.7914], ["O", 0.483, 0.9929, 0.644], ["Y", 0.8397, 0.3141, 0.6748], ["N", 0.8006, 0.0438, 0.6997], ["O", 0.6504, 0.8582, 0.859], ["O", 0.3479, 0.688, 0.9643], ["O", 0.1247, 0.4727, 0.8485], ["O", 0.8384, 0.8067, 0.8975], ["Y", 0.8673, 0.9246, 0.7299], ["Y", 0.618, 0.4724, 0.9323], ["N", 0.7853, 0.2588, 0.746], ["O", 0.7116, 0.9333, 0.7631], ["N", 0.7133, 0.1389, 0.8452], ["O", 0.1718, 0.85, 0.9647], ["O", 0.9438, 0.6431, 0.751], ["Y", 0.6176, 0.0439, 0.7337], ["O", 0.3214, 0.1527, 0.6467], ["Y", 0.3121, 0.4925, 0.8674], ["Y", 0.2979, 0.8086, 0.9311], ["Y", 0.1855, 0.5147, 0.8018], ["O", 0.4877, 0.0007, 0.9631], ["O", 0.0568, 0.9053, 0.8101], ["Y", 0.6725, 0.3193, 0.8591], ["O", 0.136, 0.8175, 0.6438], ["Al", 0.8165, 0.0119, 0.6605], ["Y", 0.2493, 0.8697, 0.8061], ["O", 0.1525, 0.532, 0.7498], ["O", 0.0646, 0.7083, 0.9133], ["O", 0.662, 0.342, 0.8054], ["Y", 0.1064, 0.1459, 0.804], ["Y", 0.6851, 0.6646, 0.8624], ["Y", 0.2676, 0.0889, 0.7374], ["Y", 0.7745, 0.2035, 0.7975], ["O", 0.8411, 0.4221, 0.8936], ["Y", 0.7426, 0.4445, 0.7416], ["O", 0.0606, 0.506, 0.9668], ["O", 0.6692, 0.3132, 0.6433], ["O", 0.9752, 0.012, 0.6447], ["Al", 0.8057, 0.0498, 0.8618], ["O", 0.2714, 0.3544, 0.8236], ["N", 0.8238, 0.6443, 0.9584], ["N", 0.3357, 0.2963, 0.7085], ["O", 0.6707, 0.838, 0.9622], ["Y", 0.0291, 0.8977, 0.8629], ["O", 0.41, 0.5811, 0.7832], ["O", 0.5011, 0.4786, 0.6446], ["O", 0.1682, 0.3198, 0.9635], ["O", 0.0668, 0.1089, 0.7532], ["O", 0.8424, 0.1758, 0.9609], ["Y", 0.3101, 0.9362, 0.6743], ["O", 0.3835, 0.7698, 0.8225], ["Y", 0.0333, 0.1669, 0.9273], ["O", 0.3543, 0.1889, 0.7836], ["O", 0.1493, 0.7035, 0.7005], ["Y", 0.9134, 0.5041, 0.938], ["Y", 0.3202, 0.5089, 0.9369], ["O", 0.2386, 0.8591, 0.7562], ["Y", 0.0046, 0.2889, 0.7412], ["N", 0.4226, 0.1205, 0.8412], ["Al", 0.4882, 0.1682, 0.8033], ["Y", 0.8971, 0.6814, 0.8004], ["Y", 0.3997, 0.4962, 0.7365], ["Y", 0.5948, 0.6771, 0.6704], ["O", 0.4804, 0.4823, 0.9644], ["O", 0.579, 0.4872, 0.757], ["O", 0.999, 0.4963, 0.646], ["Y", 0.949, 0.7141, 0.6806], ["O", 0.463, 0.0998, 0.7077], ["O", 0.4225, 0.6347, 0.7012], ["O", 0.5189, 0.4362, 0.8562], ["O", 0.6782, 0.8609, 0.6416], ["O", 0.7536, 0.4489, 0.6948], ["Al", 0.1268, 0.6847, 0.7406], ["Y", 0.0609, 0.6098, 0.8689], ["O", 0.1075, 0.9641, 0.7001], ["O", 0.959, 0.0537, 0.845], ["Y", 0.1482, 0.1877, 0.6768], ["O", 0.5375, 0.2558, 0.903], ["N", 0.6779, 0.3353, 0.9595], ["Y", 0.512, 0.3096, 0.6762], ["O", 0.8104, 0.6711, 0.6436], ["O", 0.8294, 0.1612, 0.6412], ["O", 0.2388, 0.3309, 0.9016], ["O", 0.5051, 0.9355, 0.9063], ["Y", 0.4905, 0.4383, 0.8038], ["O", 0.1783, 0.3505, 0.6436], ["Y", 0.6513, 0.1499, 0.9314], ["O", 0.679, 0.6706, 0.8128], ["O", 0.2097, 0.8448, 0.8594], ["O", 0.134, 0.0381, 0.9026], ["Y", 0.9927, 0.8413, 0.9352]]}, "definitions": "The barrier for holes is the channel's valence edge less the insulator's, and that for electrons is the insulator's conduction edge less the channel's. By our own rule, the glass's valence edge passes over one filled level for every 20 anions, which in oxides usually puts it 0.2 to 0.7 eV under the highest, and with nitrogen can put it further. Its conduction edge passes over up to as many empty levels that are spread over fewer than ten atoms.", "run_times": ["r²SCAN and HSE06 on the channel's crystal (8 atoms): 8 s on 16 vCPUs (Intel Xeon).", "melt, quench and vibrations of the glass with PET-MAD, 6 runs (102 atoms): 2,428 to 3,088 s each on 4 vCPUs (AMD EPYC).", "r²SCAN relaxation of the glass in the DFT code, 6 runs (102 atoms): 143 to 915 s each on 16 vCPUs (AMD EPYC, Intel Xeon).", "levels of the glass in the DFT code, once with HSE06 and twice with dielectric-dependent PBE0, 6 runs (102 atoms): 200 to 409 s each on 16 vCPUs (AMD EPYC, Intel Xeon).", "melt and quench of the insulator on the channel with PET-MAD, 10 runs (274 atoms): 835 to 1,970 s each on 16 vCPUs (AMD EPYC, Intel Xeon).", "r²SCAN relaxation of the stack in the DFT code, 10 runs (370 atoms): 200 to 392 s each on 16 vCPUs (AMD EPYC, Intel Xeon)."]}